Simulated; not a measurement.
{"formula": "GdSF", "space_group": "P4/nmm", "property": "orbital make-up of the electronic states", "method": {"name": "r²SCAN, with Löwdin's projections of the states", "program": "our DFT code", "known_error": "In our tests on 61 crystals, our DFT code and VASP agreed within 0.05 eV on a centre and 1 point on a share nine times in ten, but another choice of orbitals often changes a share by 10 to 60% of itself, and typically moves a centre by 0.1 eV, or by 0.3 for an early metal's d and 0.7 for a metal's p."}, "notes": ["Our DFT code projects the states on free atoms' orbitals, made orthogonal by Löwdin's method, and our own script averages over energy, so counts and shares are approximate.", "A shell's centre is the mean energy of the middle 80% of its filled states, over all its element's atoms, and its marks are the means around their 10% and 90% points. Its count includes its share of the bonds, so a formally empty shell has one too.", "What a shell has below the lowest energy that is counted, as in the 2s bands of N, O and F, is left out, so its count can be short.", "r²SCAN puts Gd's filled 4f states about 3 eV too high, and its empty ones too low.", "Energies are from the valence-band top, and states are counted down to −12 eV. A shell may have gaps between its marks, so its centre is a mean and needn't be a level. Weight in a distant band can pull a mark far out, and the centre too.", "The shares of the highest filled and the lowest empty state are means over any states that are degenerate with them. Those within 0.3 eV can differ, since a flatter band nearby can outweigh that state.", "The rest of the states lies in shells that aren't named, such as most elements' outer s, or in no orbital, as between the atoms. Most metals' empty p shells aren't projected on, so their neighbours' counts and shares take in part of that weight.", "The d shell of Gd is wide enough to take in part of the neighbours' states, so its weight in the filled states can be too high.", "These states are calculated without spin–orbit coupling, which would split Gd 4f.", "The remaining notes are on the crystal's structure and ground state.", "The gap in r²SCAN is typically 20 to 30% too narrow, by our tests.", "r²SCAN can choose the wrong magnetic order, or give one to a crystal that really has none."], "structure": {"origin_choice": 2, "cell": {"a": 3.836, "c": 6.859}, "sites": [["Gd", "2c", 0.25, 0.25, 0.2287], ["S", "2c", 0.25, 0.25, 0.6465], ["F", "2a", 0.75, 0.25, 0]], "relaxed_in": "r²SCAN", "starting_structure": "a measured one from the Crystallography Open Database"}, "values": {"filled_shells": {"Gd 5d": {"electrons_per_atom": 1.5, "centre_eV": -3.87, "lower_mark_eV": -10.6, "upper_mark_eV": -0.9}, "Gd 4f": {"electrons_per_atom": 7.1, "centre_eV": -4.25, "lower_mark_eV": -4.4, "upper_mark_eV": -4.1}, "S 3p": {"electrons_per_atom": 4.7, "centre_eV": -1.71, "lower_mark_eV": -3.2, "upper_mark_eV": -0.5}, "F 2p": {"electrons_per_atom": 5.6, "centre_eV": -5.66, "lower_mark_eV": -6.4, "upper_mark_eV": -4.3}}, "shares_within_0.3_eV_of_the_valence_band_top_percent": {"S 3p": 85, "Gd 5d": 5, "Gd 4f": 3, "F 2p": 3, "the rest": 4}, "shares_within_0.3_eV_of_the_conduction_band_bottom_percent": {"Gd 5d": 77, "Gd 4f": 12, "S 3p": 1, "the rest": 9}, "shares_of_the_highest_filled_state_percent": {"S 3p": 90, "Gd 4f": 4, "Gd 5d": 2, "F 2p": 1, "the rest": 2}, "shares_of_the_lowest_empty_state_percent": {"Gd 5d": 83, "Gd 4f": 7, "the rest": 10}}, "ground_state": {"method": "r²SCAN", "program": "our DFT code", "energy_above_hull_meV_per_atom": 0, "magnetic_order": "antiferromagnetic"}, "run_times": {"this_property": ["Our DFT code, r²SCAN single point with density of states (12 atoms, 112 k-points, 1,215-point k-mesh for the density of states, spin-polarised): 33 s on 16 vCPUs (AMD EPYC)."]}}